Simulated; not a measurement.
{"formula": "CaGa2As2", "space_group": "R-3m", "property": "point defect", "of": {"defect": "interstitial H"}, "method": {"name": "HSE06 supercell at one k-point, with the atoms held where r²SCAN left them after a search in PBEsol, and corrected for its size", "program": "VASP 6.6.1, with our DFT code for the band gap and the permittivities, and pydefect 0.10.1 for the correction", "known_error": "Hydrogen's levels were 0.09 eV from measured ones on average in eight semiconductors."}, "notes": ["A shallow level's depth isn't the hybrid's own, since the model takes its mass and permittivity from the study in r²SCAN."], "caution": "Some of these results are doubtful; see the notes after them.", "values": {"host_band_gap_eV": 0.4, "stable_charges": [0, -1], "transition_levels": [{"charges": "0/-1", "above_valence_band_eV": 0.0, "below_conduction_band_eV": 0.4, "kind": "shallow acceptor"}]}, "structure": {"cell": {"a": 3.987, "c": 24.966}, "sites": [["Ca", "3a", 0, 0, 0], ["Ga", "6c", 0, 0, 0.4513], ["As", "6c", 0, 0, 0.2564]], "relaxed_in": "r²SCAN", "starting_structure": "a calculated one from the Materials Project"}, "ground_state": {"method": "r²SCAN", "program": "our DFT code", "energy_above_hull_meV_per_atom": 0, "magnetic_order": "none"}, "notes_on_the_results": {"notes": ["Charges from +1 to −1 were calculated, in a supercell of 50 atoms whose images lie 10.3 Å apart. There, at one mean-value k-point, away from Γ, VASP relaxed twelve defect structures with PBEsol, and then, with r²SCAN, the best at each charge that the defect held. A relaxation stops, often at its first step in the second functional, once it is predicted to gain under 4 meV more in the first or 8 meV in the second, and that gain is counted. One that runs out of steps may have up to 50 meV left. The size correction (after Kumagai and Oba) uses a static permittivity of 16.5 to 19.5 by axis, from our DFT code's perturbation theory with r²SCAN. That functional gives this crystal a direct gap of only 0.23 eV, so the permittivity is a rough one, from a coarse k-mesh that avoids the points of high symmetry.", "VASP then ran HSE06 on two of the defect's structures and on the perfect cell, with the atoms held. Those are the states that were stable in r²SCAN or might become so, and the hybrid hasn't tested any other charge. The valence-band top is the perfect cell's highest level, moved by r²SCAN's step from its k-point to the true top, and the gap of 0.4 eV is HSE06's by our DFT code.", "As the Fermi level rises through the gap, the defect's charge goes from 0 to −1. (0/−1) is shallow: no deeper state of its hole was found, and a hydrogen-like model with a calculated band mass of 0.13 free-electron masses binds it by under 0.01 eV. No positive state was found to be stable in the gap.", "Counting from the valence-band top, the study from r²SCAN's energies, in the same gap, has (0/−1) shallow, under 0.01 eV from the valence-band top by a hydrogen-like model.", "At a charge of −1, it has 3 Ca at 2.16 Å and 1 Ga at 2.33 Å.", "Only its likeliest places were calculated, so a lower one may have been missed. With so narrow a gap in r²SCAN the bands are far from parabolic, so the band mass is rough, and so is a shallow level's depth. Only the nearest neighbours are listed, so longer bonds may be left out.", "Another form of this crystal is 2 meV per atom lower, so this one may be unstable to a distortion that this supercell can't hold.", "The remaining notes are on the crystal's structure and ground state.", "In r²SCAN, a gap as narrow as this crystal's is often half the real one, or less."]}, "run_times": {"this_property": ["Our DFT code, r²SCAN single point (5 atoms, 100 k-points): 5 s on 4 vCPUs (Intel Xeon 6975P-C).", "Our DFT code, HSE06 single point with band energies, 2 runs (5 atoms, 196 k-points, bands at 3 k-points): 32 to 47 s each on 16 vCPUs (AMD EPYC).", "Our DFT code, r²SCAN single point with band energies (5 atoms, 200 k-points, bands at 4 k-points): 8 s on 4 vCPUs (AMD EPYC 9R45).", "Our DFT code, r²SCAN DFPT permittivity and Born charges with their ground state (5 atoms, 100 k-points): 3.2 min on 4 vCPUs (Intel Xeon 6975P-C).", "Our DFT code, r²SCAN DFPT Γ-point phonons with their ground state (5 atoms, 100 k-points): 12 min on 4 vCPUs (AMD EPYC 7R32).", "pydefect, finite-size charge corrections, 13 runs: 2 to 3 s each on 4 vCPUs, summing to 29 s.", "Its runs, timed or not, include those on the perfect crystal, and the semilocal search for the defect's structures."]}}